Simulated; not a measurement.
{"formula": "Na4PbSi2Se6", "space_group": "C2", "property": "Bader charges", "method": {"name": "r²SCAN+rVV10, with Bader's analysis of the density", "program": "our DFT code", "known_error": "In our tests on over 100 crystals, our DFT code's and VASP's mean charges of an element differed by 0.01 e in the median, and by about 0.3 e at most, in perchlorates, where our DFT code's match a calculation with all the electrons."}, "notes": ["A Bader charge is not an oxidation state: in a salt it's usually smaller, and in an alloy it also counts how the atoms share the space.", "Our own script averages the atoms' charges, and gives any maximum of the density on a bond between two like atoms of a non-metal or metalloid to those atoms.", "The values leave out spin–orbit coupling.", "The remaining notes are on the crystal's structure and ground state.", "The gap in r²SCAN+rVV10 is typically 20 to 30% too narrow, by our tests.", "With spin–orbit coupling a gap in r²SCAN+rVV10 is usually too narrow, so it needn't be nearer the real one than the gap without."], "structure": {"cell": {"a": 7.034, "b": 12.147, "c": 7.873, "beta": 107.39}, "sites": [["Na", "2a", 0, 0, 0], ["Na", "2a", 0, 0.3206, 0], ["Na", "2a", 0, 0.6498, 0], ["Na", "2b", 0, 0.4893, 0.5], ["Pb", "2b", 0, 0.1585, 0.5], ["Si", "4c", 0.0503, 0.8239, 0.6551], ["Se", "4c", 0.2263, 0.8261, 0.2512], ["Se", "4c", 0.2326, 0.6673, 0.747], ["Se", "4c", 0.2408, 0.9771, 0.7492]], "relaxed_in": "r²SCAN+rVV10", "starting_structure": "a calculated one from the Materials Project"}, "values": {"mean_charges_e": {"Na": 0.86, "Pb": 0.98, "Si": 1.68, "Se": -1.3}, "mean_basin_volumes_Å3": {"Na": 9.7, "Pb": 26.2, "Si": 10.8, "Se": 39.1}}, "ground_state": {"method": "r²SCAN+rVV10", "program": "our DFT code", "energy_above_hull_meV_per_atom": 0, "magnetic_order": "none"}, "run_times": {"this_property": ["Our DFT code, r²SCAN+rVV10 single point with Bader charges (13 atoms, 135 k-points): 13 s on 16 vCPUs (AMD EPYC)."]}}